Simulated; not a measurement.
{"formula": "KB3N2H12", "space_group": "Cmcm", "property": "refractive index and optical absorption", "method": {"name": "r²SCAN by independent particles, moved to HSE06's gap, without excitons, local fields, phonons or spin–orbit coupling", "program": "dft", "known_error": "In our tests on 54 crystals with direct gaps over 1.2 eV, it missed the refractive index measured below the gap by 3% on average, while Abbe numbers were about a quarter too high, and absorption near the edge was often only half the measured."}, "notes": ["The onsets share the error of HSE06's gap. In our tests on 19 crystals other than halides to which it gave over 6 eV, HSE06 missed the measured gap, mostly an edge of absorption, by 0.65 eV on average, and was usually too narrow.", "Coordinates of k are in the reciprocal axes of the conventional cell.", "The remaining notes are on the crystal's structure and ground state.", "The gap in r²SCAN is typically 20 to 30% too narrow, by our tests."], "caution": "The crystal's structure or ground state is in some doubt; see the notes after the results.", "structure": {"cell": {"a": 5.132, "b": 7.313, "c": 19.092}, "sites": [["K", "4a", 0, 0, 0], ["B", "4c", 0, 0.273, 0.25], ["B", "8f", 0, 0.2678, 0.1132], ["N", "8f", 0, 0.3925, 0.1811], ["H", "8f", 0, 0.1068, 0.1303], ["H", "8g", 0.1967, 0.1813, 0.25], ["H", "16h", 0.157, 0.4777, 0.1804], ["H", "16h", 0.195, 0.2956, 0.0779]], "relaxed_in": "r²SCAN", "starting_structure": "a measured one from the Crystallography Open Database"}, "values": {"refractive_index_at_long_wavelengths": 1.51, "electronic_permittivity": 2.27, "refractive_index_at_589_nm": 1.52, "birefringence_at_long_wavelengths": 0.003, "birefringence_at_589_nm": 0.003, "abbe_number": 55, "onset_of_direct_absorption_at_1_per_μm_eV": 7.32, "onset_above_band_gap_eV": 0.6, "onset_of_direct_absorption_at_10_per_μm_eV": 7.66, "direct_absorption_at_589_nm_per_μm": 0, "efficiency_of_an_ideal_solar_cell_0.5_μm_thick_by_direct_absorption_percent": 0.0}, "ground_state": {"method": "r²SCAN", "program": "dft", "energy_above_hull_meV_per_atom": 67, "magnetic_order": "none"}, "notes_on_the_results": {"notes": ["Every transition is moved up by 0.90 eV, which makes the least direct gap 6.72 eV, as in HSE06. That is also its band gap.", "The transition across r²SCAN's least direct gap, at the zone-boundary point k = (0, 1, 0), is weak: its Kane energy 2|p|²/m is 0.49 eV, as a mean over polarisations (1.5 along a, 0.00 along b and 0.00 along c). That is summed over the 2 transitions within about 0.03 eV of the lowest. The first transition at that point whose mean Kane energy is 1 eV or more lies 0.82 eV higher.", "Direct absorption that is under 1 per μm, but can still matter in a thick piece, begins at the least direct gap of 6.72 eV.", "Some polarisation reaches 1 per μm at 6.77 eV, and at 7.47 eV all of them do, a spread of 0.70 eV. By axis, it is first reached at 6.77 eV along a, 7.39 eV along b and 7.47 eV along c.", "Up to 14 eV, the mean ε₂, smoothed, has a peak of 2.9 at 10.5 eV.", "The remaining notes are on the crystal's structure and ground state.", "Its volume ends 7% larger and its cell's a ends 9% longer than in the measured structure from which it began, which is beyond the usual error."]}, "run_times": {"this_property": ["HSE06 single point with band energies (36 atoms, 21 k-points, bands at 6 k-points): 17 s on 16 vCPUs (AMD EPYC).", "r²SCAN single point with independent-particle optics, 2 runs (36 atoms, 48 k-points): 16 s (1 k-point for the optics, 64 empty bands) and 4.7 min (93 empty bands) on 4 vCPUs (AMD EPYC).", "Together these used 24 vCPU-minutes."]}}